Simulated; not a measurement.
{"material": "amorphous Si₇₁Sr₁₅Al₁₄ oxynitride with 50% N", "family": "silicate glasses and oxynitrides", "design": {"base": "Si", "second": "Al", "second_percent": 14, "third": "Sr", "third_percent": 15, "fourth": null, "fourth_percent": 0, "nitrogen": 50}, "nominal_atomic_percent": {"Al": 5.78, "N": 29.37, "O": 29.37, "Si": 29.29, "Sr": 6.19}, "method": "One cell of this glass, which learned potentials quenched from the melt and DFT then relaxed. One cell's values scatter about the glass's. Springs kept the hot anions from pairing. So fast a quench leaves more disorder than a real glass has, and the composition may really crystallise or unmix. VASP then calculated the cells in r²SCAN+rVV10 at one k-point, without spin. A cell counts as relaxed if no force is over 0.15 eV/Å. A learned potential proposes how the ions follow a strain or a field, and directions in which it slides are pinned. That can leave one cell's modulus a fifth too high. The moduli are Voigt's averages, an upper bound. Neighbours are counted within 1.32 times the cation's usual distance to its three nearest anions, and their means are over the cations. The mean bond length averages each kind of bond's median. The formation energy is from the elements' crystals and molecules, whose runs had their own cutoff and k-meshes, with no correction. The electrons' responses are plain r²SCAN's. The spectrum is of independent electrons on a finer mesh, with the empty bands raised by HSE06's shift. Tauc's line is fitted where α is 30,000 to 200,000 per cm, and no gap is given where it ends well below the cells' lowest transitions. The index is at 633 nm, from ε∞ in a finite field, with that spectrum's dispersion.", "check_against_measurements": {"summary": "Against measurements on dense films and bulk glasses of oxides and oxynitrides, this method's mean error, and its root-mean-square error in a change, were: density 1% low and 5% (45 cases); Young's modulus 18% low and 21% (29 cases); index 1% high and 3% (34 cases); dielectric constant κ 3% low and 37% (76 cases); Tauc gap 13% low and 23% (31 cases, and 1 with no value). Over amorphous materials of all sorts, they were 1% high and 2% for 50 bond lengths, and 1% high and 13% for 53 coordination numbers. No formation energy or thermal conductivity was compared.", "properties": {"density": {"bar": "met", "least_change_taken_as_resolved": "12%"}, "Young's modulus": {"bar": "missed, with an error in a change of 21% (23% among films), against a bar of 11% and 64% for predicting no change", "least_change_taken_as_resolved": "26%"}, "refractive index": {"bar": "missed, with an error in a change of 4.1% among films, against a bar of 3.5% and 19% for predicting no change", "least_change_taken_as_resolved": "7%"}, "dielectric constant κ": {"bar": "missed, with an error in a change of 37% (45% among films), against a bar of 15% and 90% for predicting no change", "least_change_taken_as_resolved": "45%"}, "Tauc gap": {"bar": "missed, with an error in a change of 23%, against a bar of 9% and 39% for predicting no change", "least_change_taken_as_resolved": "26%"}, "mean bond length": {"bar": "missed, with an error in a change of 2.7% among films, against a bar of 2% and 22% for predicting no change", "least_change_taken_as_resolved": "4%"}, "mean coordination number": {"bar": "missed, with an error in a change of 13% (15% among films), against a bar of 10% and 69% for predicting no change", "least_change_taken_as_resolved": "17%"}}}, "atoms_in_the_cell": {"Al": 6, "N": 30, "O": 30, "Si": 30, "Sr": 6}, "density_g_per_cm3": 3.214, "youngs_modulus_gpa": 162.883, "mean_coordination": 4.643, "mean_bond_length_angstrom": 1.994, "formation_energy_ev_per_atom": -2.126, "static_dielectric_constant": 8.881, "refractive_index": 1.808, "tauc_gap_ev": 5.218, "bulk_modulus_gpa": 108.982, "shear_modulus_gpa": 65.106, "electronic_dielectric_constant": 3.198, "hse06_gap_between_levels_at_gamma_ev": 4.445, "failures": [], "structure_from_the_learned_potential": {"cubic_cell_side_angstrom": 10.794, "positions_angstrom": {"Al": [[6.121, 0.248, 6.034], [2.381, 4.68, 4.056], [9.729, 6.408, 7.382], [3.971, 8.428, 6.388], [1.467, 4.592, 9.339], [10.645, 2.424, 0.465]], "N": [[1.171, 4.882, 5.535], [5.039, 8.839, 2.323], [1.536, 0.366, 3.137], [1.556, 1.634, 0.63], [7.008, 8.434, 9.968], [0.264, 7.261, 4.422], [9.186, 5.601, 5.694], [4.299, 2.584, 0.283], [6.38, 3.946, 0.672], [9.145, 2.86, 1.572], [10.642, 7.353, 1.763], [8.395, 3.716, 9.787], [10.48, 5.15, 8.552], [8.829, 5.484, 0.654], [2.155, 8.623, 2.94], [4.815, 6.744, 9.379], [8.375, 7.565, 7.76], [2.739, 5.278, 8.011], [1.155, 9.619, 5.521], [9.762, 1.42, 10.033], [5.654, 8.355, 7.247], [9.202, 9.992, 8.791], [7.586, 10.088, 6.58], [1.544, 1.488, 5.814], [0.583, 7.189, 7.193], [8.317, 1.743, 7.666], [2.694, 7.229, 5.898], [2.026, 5.878, 2.703], [0.401, 9.94, 0.292], [10.151, 4.863, 3.225]], "O": [[4.21, 4.992, 1.661], [9.698, 7.92, 10.219], [2.203, 3.004, 9.184], [3.007, 10.125, 0.994], [10.476, 2.269, 3.959], [8.779, 9.375, 1.587], [5.141, 5.609, 6.846], [6.082, 1.804, 5.227], [6.712, 1.8, 9.843], [3.678, 9.654, 4.756], [0.215, 4.042, 10.696], [3.322, 0.814, 9.329], [7.201, 0.898, 2.91], [4.783, 9.555, 9.53], [9.964, 0.293, 6.272], [3.12, 9.445, 7.621], [3.99, 4.82, 4.721], [8.009, 3.161, 4.0], [6.096, 9.917, 4.622], [2.252, 2.996, 3.619], [6.553, 5.459, 4.684], [8.233, 6.584, 3.066], [2.218, 5.536, 10.641], [4.971, 7.474, 4.769], [5.113, 3.967, 8.835], [4.889, 0.542, 7.282], [7.655, 7.803, 5.216], [3.308, 7.435, 0.883], [0.817, 0.063, 8.254], [5.425, 2.914, 2.978]], "Si": [[1.87, 5.985, 6.75], [2.811, 2.022, 10.311], [4.062, 10.512, 8.42], [10.613, 5.615, 4.746], [0.79, 0.169, 6.568], [9.519, 6.07, 2.111], [8.506, 8.457, 9.208], [4.966, 3.541, 1.581], [2.866, 5.86, 1.258], [1.107, 7.283, 2.935], [5.037, 8.946, 3.972], [9.707, 4.795, 9.986], [2.105, 9.861, 4.117], [8.082, 3.883, 0.682], [10.514, 10.765, 9.574], [6.684, 2.146, 3.758], [7.29, 8.406, 6.723], [5.082, 5.858, 5.243], [5.674, 3.072, 10.094], [8.735, 0.146, 7.408], [8.348, 2.096, 9.27], [5.633, 8.178, 8.988], [1.575, 0.098, 1.33], [4.456, 5.492, 8.346], [9.428, 3.272, 3.172], [7.946, 6.283, 4.695], [1.3, 1.817, 4.139], [1.115, 7.952, 5.783], [10.03, 8.704, 0.844], [3.454, 8.771, 1.796]], "Sr": [[2.127, 7.885, 9.41], [6.271, 6.71, 0.882], [8.616, 9.963, 4.008], [10.028, 3.097, 6.532], [3.606, 2.773, 6.72], [6.644, 10.505, 0.782]]}}, "structure_relaxed_by_dft": {"cubic_cell_side_angstrom": 10.788, "positions_angstrom": {"Al": [[6.134, 0.246, 6.04], [2.377, 4.677, 4.054], [9.716, 6.401, 7.378], [3.969, 8.439, 6.389], [1.464, 4.578, 9.334], [10.629, 2.42, 0.464]], "N": [[1.17, 4.878, 5.527], [5.035, 8.828, 2.317], [1.535, 0.376, 3.134], [1.541, 1.635, 0.622], [7.012, 8.416, 9.964], [0.259, 7.266, 4.422], [9.177, 5.593, 5.687], [4.282, 2.599, 0.295], [6.37, 3.942, 0.68], [9.128, 2.846, 1.572], [10.639, 7.349, 1.761], [8.39, 3.71, 9.778], [10.475, 5.155, 8.548], [8.824, 5.479, 0.65], [2.152, 8.628, 2.946], [4.811, 6.729, 9.392], [8.365, 7.559, 7.752], [2.73, 5.278, 8.011], [1.151, 9.62, 5.525], [9.75, 1.42, 10.019], [5.65, 8.348, 7.246], [9.213, 9.98, 8.776], [7.606, 10.069, 6.557], [1.574, 1.495, 5.806], [0.576, 7.177, 7.184], [8.279, 1.734, 7.659], [2.695, 7.235, 5.91], [2.023, 5.877, 2.704], [0.396, 9.938, 0.297], [10.142, 4.861, 3.218]], "O": [[4.223, 5.018, 1.663], [9.703, 7.909, 10.203], [2.196, 2.995, 9.168], [3.004, 10.13, 0.996], [10.479, 2.28, 3.968], [8.768, 9.358, 1.576], [5.13, 5.598, 6.852], [6.057, 1.809, 5.233], [6.701, 1.795, 9.856], [3.674, 9.653, 4.762], [0.213, 4.035, 10.683], [3.343, 0.814, 9.35], [7.187, 0.897, 2.911], [4.789, 9.539, 9.535], [9.976, 0.336, 6.283], [3.122, 9.444, 7.63], [3.982, 4.817, 4.726], [8.008, 3.151, 4.007], [6.093, 9.915, 4.625], [2.265, 2.999, 3.605], [6.535, 5.445, 4.686], [8.217, 6.561, 3.058], [2.223, 5.518, 10.633], [4.965, 7.474, 4.771], [5.103, 3.95, 8.826], [4.905, 0.537, 7.292], [7.642, 7.791, 5.202], [3.271, 7.443, 0.874], [0.834, 0.075, 8.254], [5.421, 2.933, 2.993]], "Si": [[1.871, 5.976, 6.741], [2.8, 2.027, 10.307], [4.067, 10.507, 8.433], [10.603, 5.613, 4.743], [0.81, 0.185, 6.568], [9.514, 6.063, 2.104], [8.506, 8.452, 9.198], [4.955, 3.551, 1.59], [2.861, 5.863, 1.257], [1.108, 7.288, 2.938], [5.037, 8.944, 3.967], [9.699, 4.795, 9.975], [2.103, 9.869, 4.122], [8.073, 3.874, 0.678], [10.516, 10.762, 9.566], [6.676, 2.149, 3.762], [7.284, 8.394, 6.713], [5.071, 5.862, 5.251], [5.66, 3.068, 10.099], [8.734, 0.146, 7.398], [8.33, 2.089, 9.261], [5.632, 8.16, 8.988], [1.569, 0.104, 1.328], [4.442, 5.481, 8.353], [9.425, 3.269, 3.166], [7.933, 6.265, 4.691], [1.31, 1.821, 4.136], [1.111, 7.954, 5.785], [10.032, 8.692, 0.836], [3.447, 8.772, 1.795]], "Sr": [[2.107, 7.861, 9.392], [6.275, 6.713, 0.892], [8.607, 9.948, 3.989], [10.0, 3.073, 6.522], [3.742, 2.768, 6.613], [6.653, 10.507, 0.767]]}}, "run_times": ["melt and quench on the learned potential PET-MAD-S 1.6 (with VASP's single points, to correct its pressure), 6 runs (99 to 102 atoms): 3,328 to 5,083 s each on 4 vCPUs (Intel Xeon).", "r²SCAN+rVV10 relaxation in VASP, 6 runs (99 to 102 atoms): 243 to 616 s each on 16 vCPUs (AMD EPYC, Intel Xeon).", "r²SCAN response to a field in VASP, 4 runs (99 to 102 atoms): 906 to 1,825 s each on 16 vCPUs (AMD EPYC, Intel Xeon).", "r²SCAN+rVV10 force constants in VASP, 4 runs (99 to 102 atoms): 517 to 710 s each on 16 vCPUs (AMD EPYC).", "r²SCAN+rVV10 elastic constants in VASP, 6 runs (99 to 102 atoms): 659 to 968 s each on 16 vCPUs (AMD EPYC, Intel Xeon).", "HSE06 levels in VASP, 4 runs (99 to 102 atoms): 120 to 142 s each on 16 vCPUs (AMD EPYC, Intel Xeon).", "r²SCAN optical spectrum in VASP, 4 runs (99 to 102 atoms): 522 to 853 s each on 16 vCPUs (AMD EPYC)."]}